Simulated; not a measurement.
{"formula": "Fe10Al6B", "space_group": "P-31m", "property": "Bader charges", "method": {"name": "r²SCAN, with Bader's analysis of the density", "program": "our DFT code", "known_error": "In our tests on over 100 crystals, our DFT code's and VASP's mean charges of an element differed by 0.01 e in the median, and by about 0.3 e at most, in perchlorates, where our DFT code's match a calculation with all the electrons."}, "notes": ["Sites are numbered by element in the order of the structure's list, and are given only where an element's atoms differ by 0.05 e or more.", "A Bader charge is not an oxidation state: in a salt it's usually smaller, and in an alloy it also counts how the atoms share the space.", "Our own script averages the atoms' charges, and gives any maximum of the density on a bond between two like atoms of a non-metal or metalloid to those atoms.", "Electrons between the atoms, as in an electride, count as an atom's unless the density has a maximum there.", "The remaining notes are on the crystal's structure and ground state.", "r²SCAN puts the magnetic metals Cr, Fe and Co too low in energy beside many of their compounds, so one that has been made can seem unstable, most of all where that element is among its competing phases.", "r²SCAN can give a metal moments that are too large, or that the real one lacks, and can choose the wrong order."], "values": {"mean_charges_e": {"Fe": -0.73, "Al": 1.36, "B": -0.85}, "charges_of_unlike_sites_e": {"Fe1": -1.6, "Fe2": -1.28, "Fe3": -0.26}, "mean_basin_volumes_Å3": {"Fe": 15.2, "Al": 7.7, "B": 9.8}}, "structure": {"cell": {"a": 7.112, "c": 4.744}, "sites": [["Fe", "2c", "1/3", "2/3", 0], ["Fe", "2d", "1/3", "2/3", 0.5], ["Fe", "6k", 0.2315, 0, 0.2663], ["Al", "6k", 0.4025, 0, 0.7529], ["B", "1a", 0, 0, 0]], "relaxed_in": "r²SCAN", "starting_structure": "a calculated one from the Alexandria database"}, "ground_state": {"method": "r²SCAN", "program": "our DFT code", "energy_above_hull_meV_per_atom": 122, "magnetic_order": "ferromagnetic"}, "run_times": {"this_property": ["Our DFT code, r²SCAN single point with Bader charges (17 atoms, 539 k-points, spin-polarised): 51 s on 16 vCPUs (AMD EPYC)."]}}